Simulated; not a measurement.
{"formula": "Mn2Sb3Te", "space_group": "Pm", "property": "surface energy and work function", "of": {"face": "(1 0 1)", "terminations": ["Sb, with 2 Mn at 0.76 Å, Sb at 1.52 Å and Sb at 2.63 Å beneath it as cut", "Te, with Sb at 0.59 Å beneath it as cut"]}, "method": {"name": "r²SCAN on a slab", "program": "dft", "known_error": "In our r²SCAN tests on four faces of Fe and Ni, work functions were 0.25 to 1.0 eV too low, and Fe's mean surface energy matched measurement; other magnets' are untested."}, "notes": ["The slab was started in the crystal's magnetic order, and no other was tried at the face.", "The surface stress is rough: in our test on one face of a metal, it went from 0.8 to 1.9 N/m with the mesh and the thickness.", "The moments are sizes, for each element's outermost atoms, however deep those lie. Each is within a sphere whose radius is about 0.4 of its atom's shortest bond, so a change in that bond at the face changes the value by that alone.", "The cut breaks 5.7 Mn–Te (2.76 Å), 2.9 Mn–Sb (2.75 Å) and 2.9 Sb–Sb (2.83 Å) bonds per nm², for the two new faces together.", "The slab's two sides differ, so its energy and stress are their means, and any pair of numbers is in the order of the terminations.", "The slab is bare and stoichiometric. A learned potential (PET-OMat) chose its cut and starting positions, from which r²SCAN relaxed it, with its middle held. A reconstruction may have been missed, and no other thickness was tried.", "The values leave out spin–orbit coupling.", "The remaining notes are on the crystal's structure and ground state.", "r²SCAN can give a metal moments that are too large, or that the real one lacks, and can choose the wrong order.", "r²SCAN's large moments on Mn made several metals' volumes over 5% too large in our tests."], "caution": "The crystal's structure or ground state is in some doubt; see the notes after the results.", "values": {"mean_surface_energy_J_per_m2": 0.73, "work_function_eV": [4.46, 4.98], "mean_tensile_surface_stress_averaged_over_directions_N_per_m": 0.7, "outer_atoms_move_out_from_slab_middle_A": [{"Sb": 0.09}, {"Te": -0.17}], "moment_within_spheres_of_topmost_atoms_μB": [{"Mn": 4.04}, {"Mn": 3.5}], "their_moment_within_spheres_in_the_crystal_μB": [{"Mn": 3.77}, {"Mn": 3.77}]}, "structure": {"cell": {"a": 5.606, "b": 3.991, "c": 6.818, "beta": 89.47}, "sites": [["Mn", "1a", 0, 0, 0], ["Mn", "1b", 0.4921, 0.5, 0.4935], ["Sb", "1a", 0.1906, 0, 0.6275], ["Sb", "1a", 0.7976, 0, 0.3691], ["Sb", "1b", 0.7086, 0.5, 0.8543], ["Te", "1b", 0.3039, 0.5, 0.1232]], "relaxed_in": "r²SCAN", "starting_structure": "a calculated one from the Open Quantum Materials Database", "slab": {"atoms": 36, "thickness_A": 13.0, "surface_cell": {"a": 3.99, "b": 17.57, "gamma": 90.0}}}, "ground_state": {"method": "r²SCAN", "program": "dft", "energy_above_hull_meV_per_atom": 105, "magnetic_order": "antiferromagnetic", "kind_of_order_is_decided_in_this_method": false}, "notes_on_the_results": {"notes": ["Another cut of this face gives 0.73 J/m², as the mean of its two sides.", "The remaining notes are on the crystal's structure and ground state.", "The magnetic order is undecided, since the lowest states are too close to rank with confidence."]}, "run_times": {"this_property": ["The learned potential PET-OMat, first guess at the structure, which DFT may not use (12 atoms): 10 s on 4 vCPUs (AMD EPYC).", "The learned potential PET-OMat, screening and relaxations of candidate slabs, 4 runs (at most 96 atoms): from 49 s (1 face) to 5.0 min (13 faces) on 16 vCPUs (AMD EPYC), summing to 8.9 min.", "r²SCAN relaxation in a fixed cell, 4 runs (spin-polarised, cell with vacuum): from 2.0 min (24 atoms, 40 k-points, 6 steps) to 8.6 min (36 atoms, 30 k-points, 8 steps) on 16 vCPUs, summing to 17 min.", "r²SCAN single point, 7 runs (spin-polarised): from 44 s (24 atoms, 70 k-points, cell with vacuum) to 4.2 min (36 atoms, 56 k-points, cell with vacuum) on 16 vCPUs, summing to 13 min.", "Together these used 10 vCPU-hours.", "These runs were for 4 cuts of its faces together."]}}